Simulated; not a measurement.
{"formula": "Y2ZrZn3", "space_group": "P-3m1", "property": "magnetic moments under pressure", "method": {"name": "r²SCAN, from cells of slightly less and more volume with the shape and atoms relaxed, at 0 K", "program": "dft", "known_error": "In our tests of r²SCAN on three strongly magnetic metals, the net moment's fall with pressure was within 12% of the measured one in two of them, but three times too small in YFe₂, and in 29 crystals whose d ln m/d ln V was 1 or more, another meta-GGA found no magnetic order in half, and typically differed by a factor of two in the rest."}, "notes": ["The remaining notes are on the crystal's structure and ground state.", "r²SCAN can give a metal moments that are too large, or that the real one lacks, and can choose the wrong order."], "caution": "The crystal's structure or ground state is in some doubt; see the notes after the results.", "values": {"log_moment_slope_with_log_volume": 1.29, "hydrostatic_bulk_modulus_GPa": 75.5}, "structure": {"cell": {"a": 4.923, "c": 6.046}, "sites": [["Y", "2d", "1/3", "2/3", 0.3221], ["Zr", "1a", 0, 0, 0], ["Zn", "1b", 0, 0, 0.5], ["Zn", "2d", "1/3", "2/3", 0.8338]], "relaxed_in": "r²SCAN", "starting_structure": "a calculated one from the Alexandria database"}, "ground_state": {"method": "r²SCAN", "program": "dft", "energy_above_hull_meV_per_atom": 49, "magnetic_order": "antiferromagnetic"}, "notes_on_the_results": {"notes": ["With 2% less and more volume (steps of 0.02 in ln V), and the shape and atoms relaxed, in the same magnetic order, the pressure changes by +1.57 and −1.45 GPa, which is a bulk modulus of 75.5 GPa. Each 1% of volume changes a by 0.33% and c by 0.34%.", "The integral of the spin density's size, which is 0.29 μB per atom, changes by −2.50% when squeezed and by +2.66% when stretched, so d ln m/d ln V is 1.29.", "The remaining notes are on the crystal's structure and ground state.", "In its magnetic order, a distortion strains the crystal by up to 0.3% and shifts atoms by up to 0.01 Å, which is averaged out in the structure that is given."]}, "run_times": {"this_property": ["r²SCAN relaxation in a fixed cell, 7 runs (12 atoms, 320 k-points, spin-polarised): from 24 s to 77 s (both of those: 4 steps) on 16 vCPUs, summing to 4.5 min."]}}